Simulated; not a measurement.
{"formula": "Al0.933V0.067Sb", "space_group": "F-43m", "property": "random alloy", "of": {"alloy": "Al1-xVxSb", "x": 0.067}, "method": {"name": "r²SCAN+rVV10 on a special quasirandom cell of 60 atoms, at 0 K and without the entropy of mixing; the gap is HSE06's without spin–orbit coupling, from that cell's highest filled level to its lowest empty one", "program": "The DFT code, and icet 4.0 for the arrangement", "known_error": "In our tests on 44 magnetic insulators of 3d metals, HSE06 missed the measured gap, mostly an edge of absorption, by 0.7 eV on average, and was usually too wide."}, "notes": ["The gap is that of one small arrangement, whose outermost levels may lie on a few atoms, so it can differ in a larger cell.", "In our tests two codes' mixing energies differed by up to 1.3 meV per atom, which here would be 0.04 eV in the interaction parameter.", "The cell's spins were started in the ferromagnetic order that was found for VSb. No other start was tried, so a lower state may exist, and a real alloy's spins may be disordered. The mixing energy is taken from each end member's own lowest state, which for AlSb has no moments.", "Without a U, r²SCAN's gap in a compound with moments on an open d shell can be several times too narrow, or missing.", "HSE06 can hold up the moments of an open d shell, and open a false gap in a compound that is really a metal, or make a real gap far too wide.", "r²SCAN+rVV10 can choose the wrong magnetic order for an end member, or give one to a crystal that really has none.", "Spin–orbit coupling is left out, which may narrow the gap.", "The cell holds only 2 V atoms, so it is a rough stand-in for a random alloy.", "The distances are means over each shared site's 4 nearest atoms.", "Our list of phases has no other structure of this formula, so none was compared."], "values": {"band_gap_eV": 1.14, "mixing_energy_meV_per_atom": 1.1, "interaction_parameter_eV_per_shared_site": 0.036, "formation_energy_eV_per_atom": -0.193, "net_spin_moment_μB_per_atom": 0.07, "mean_sizes_of_spin_moments_in_atomic_spheres_μB": {"V": 2.08}, "density_g_per_cm3": 4.27, "volume_Å3_per_atom": 29.25, "volume_above_vegards_law_percent": 0.1, "mean_nearest_neighbour_distances_Å": {"Al–Sb": 2.67, "V–Sb": 2.68}}, "structure": {"cell": {"a": 6.162}, "sites": [[{"Al": 0.933, "V": 0.067}, "4a", 0, 0, 0], ["Sb", "4c", 0.25, 0.25, 0.25]], "relaxed_in": "r²SCAN+rVV10", "starting_structure": "one between the relaxed AlSb and VSb, both begun in the structure of AlSb, which is a measured one from the Crystallography Open Database"}, "ground_state": {"method": "r²SCAN+rVV10", "program": "dft", "energy_above_hull_meV_per_atom": 47}, "notes_on_the_results": {"notes": ["Among measured and predicted phases the hull is of AlSb (F-43m) and VSb (Cmcm), and lies 46 meV per atom below the end members in this structure, from which the mixing energy is taken.", "The structure is the supercell's average, in AlSb's symmetry, and the atoms lie up to 0.03 Å from its sites. A learned potential took the relaxation's first steps, and DFT finished it.", "The formation energy is relative to fcc Al, bcc V and rhombohedral Sb."]}, "run_times": {"this_property": ["r²SCAN+rVV10 single point, 16 runs: from 2 s (2 atoms, 1,024 k-points, light settings) to 1.9 min (8 atoms, 196 k-points, spin-polarised) on 4 vCPUs, summing to 6.7 min.", "r²SCAN+rVV10 single point (8 atoms, 256 k-points, spin-polarised, light settings): 16 s on 16 vCPUs (Intel Xeon).", "r²SCAN+rVV10 single point (60 atoms, 4×4×4 k-mesh, spin-polarised): 19 min on 32 vCPUs (AMD EPYC).", "r²SCAN+rVV10 relaxation, 6 runs: from 6 s (2 atoms, 6×6×6 k-mesh, 4 steps) to 94 s (4 atoms, 196 k-points, spin-polarised, 6 steps) on 4 vCPUs, summing to 3.2 min.", "r²SCAN+rVV10 relaxation, 3 runs (spin-polarised): from 26 s (2 atoms, 15×15×15 k-mesh, 3 steps) to 40 min (60 atoms, 3×3×3 k-mesh, 4 steps) on 16 vCPUs (Intel Xeon), summing to 43 min.", "r²SCAN+rVV10 single point with band energies, 5 runs (2 atoms): from 2 s (6×6×6 k-mesh, bands at 46 k-points) to 55 s (15×15×15 k-mesh, bands at 132 k-points, spin-polarised) on 4 vCPUs (Intel Xeon), summing to 2.4 min.", "r²SCAN+rVV10 single point with band energies, 2 runs (60 atoms, 4×4×4 k-mesh, spin-polarised): 43 min (bands at 68 k-points) and 50 min (bands at 76 k-points) on 32 vCPUs.", "r²SCAN+rVV10+SOC single point with band energies, 2 runs (2 atoms, 5×5×5 k-mesh): 12 s (with a search for the band edges) and 14 s (bands at 9 k-points) on 4 vCPUs (Intel Xeon).", "The learned potential PET-OMat, first guess at the structure, which DFT may not use (2 atoms): 10 s on 4 vCPUs (AMD EPYC).", "The learned potential PET-OMat, relaxations of the shaken end members, with the choice of their supercell (60 atoms): 1.7 min on 4 vCPUs (AMD EPYC).", "icet and the learned potential PET-OMat, search for a special quasirandom structure, and its relaxation to start DFT from (60 atoms): 29 s on 4 vCPUs (AMD EPYC).", "HSE06 single point with band energies (60 atoms, 8 k-points, bands at 3 k-points, spin-polarised): 77 min on 32 vCPUs (AMD EPYC).", "HSE06 single point, with its SCF unconverged, 2 runs (60 atoms, 8 k-points, spin-polarised): 12 to 25 min each on 32 vCPUs (AMD EPYC).", "Together these used 133 vCPU-hours.", "Of these, the runs added for a random alloy's supercell used 133 vCPU-hours.", "Its runs, timed or not, include those on its pure end members."]}}